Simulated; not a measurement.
{"formula": "Ti2SiN", "space_group": "P6_3/mmc", "property": "Bader charges", "method": {"name": "r²SCAN, with Bader's analysis of the density", "program": "our DFT code", "known_error": "In our tests on over 100 crystals, our DFT code's and VASP's mean charges of an element differed by 0.01 e in the median, and by about 0.3 e at most, in perchlorates, where our DFT code's match a calculation with all the electrons."}, "notes": ["A Bader charge is not an oxidation state: in a salt it's usually smaller, and in an alloy it also counts how the atoms share the space.", "Our own script averages the atoms' charges, and gives any maximum of the density on a bond between two like atoms of a non-metal or metalloid to those atoms.", "Electrons between the atoms, as in an electride, count as an atom's unless the density has a maximum there."], "values": {"mean_charges_e": {"Ti": 1.49, "Si": -1.13, "N": -1.85}, "mean_basin_volumes_Å3": {"Ti": 9.1, "Si": 19.6, "N": 11.1}}, "structure": {"cell": {"a": 2.971, "c": 12.799}, "sites": [["Ti", "4f", "1/3", "2/3", 0.5927], ["Si", "2c", "1/3", "2/3", 0.25], ["N", "2a", 0, 0, 0]], "relaxed_in": "r²SCAN", "starting_structure": "a calculated one, made by putting other elements into a structure from the Materials Project or the Crystallography Open Database and relaxing it with the learned potential PET-OMat"}, "ground_state": {"method": "r²SCAN", "program": "our DFT code", "energy_above_hull_meV_per_atom": 59, "magnetic_order": "none"}, "run_times": {"this_property": ["Our DFT code, r²SCAN single point with Bader charges (8 atoms, 1,156 k-points): 18 s on 4 vCPUs (Intel Xeon)."]}}